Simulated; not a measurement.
{"formula": "C6H13Cl2NO5", "space_group": "P2_1", "property": "orbital make-up of the electronic states", "method": {"name": "r²SCAN+rVV10, with Löwdin's projections of the states", "program": "our DFT code", "known_error": "In our tests on 61 crystals, our DFT code and VASP agreed within 0.05 eV on a centre and 1 point on a share nine times in ten, but another choice of orbitals often changes a share by 10 to 60% of itself, and typically moves a centre by 0.1 eV, or by 0.3 for an early metal's d and 0.7 for a metal's p."}, "notes": ["Our DFT code projects the states on free atoms' orbitals, made orthogonal by Löwdin's method, and our own script averages over energy, so counts and shares are approximate.", "A shell's centre is the mean energy of the middle 80% of its filled states, over all its element's atoms, and its marks are the means around their 10% and 90% points. Its count includes its share of the bonds, so a formally empty shell has one too.", "Energies are from the valence-band top, and states are counted down to −12 eV. A shell may have gaps between its marks, so its centre is a mean and needn't be a level. Weight in a distant band can pull a mark far out, and the centre too.", "The shares of the highest filled and the lowest empty state are means over any states that are degenerate with them. Those within 0.3 eV can differ, since a flatter band nearby can outweigh that state.", "The rest of the states lies in shells that aren't named, such as most elements' outer s, or in no orbital, as between the atoms.", "The remaining notes are on the crystal's structure and ground state.", "In a crystal of molecules, the gap in r²SCAN+rVV10 was typically 35 to 45% narrower than by G₀W₀ in our tests."], "caution": "Some of these results are doubtful; see the notes after them.", "values": {"filled_shells": {"C 2p": {"electrons_per_atom": 2.6, "centre_eV": -5.09, "lower_mark_eV": -9.0, "upper_mark_eV": -1.5}, "H 1s": {"electrons_per_atom": 0.6, "centre_eV": -5.73, "lower_mark_eV": -10.6, "upper_mark_eV": -1.5}, "O 2p": {"electrons_per_atom": 4.8, "centre_eV": -3.0, "lower_mark_eV": -7.6, "upper_mark_eV": -0.2}, "N 2p": {"electrons_per_atom": 4.0, "centre_eV": -6.58, "lower_mark_eV": -8.5, "upper_mark_eV": -3.0}, "Cl 3p": {"electrons_per_atom": 5.1, "centre_eV": -2.24, "lower_mark_eV": -5.7, "upper_mark_eV": -0.8}}, "shares_within_0.3_eV_of_the_valence_band_top_percent": {"O 2p": 70, "C 2p": 12, "Cl 3p": 11, "H 1s": 3, "N 2p": 1, "the rest": 3}, "shares_within_0.3_eV_of_the_conduction_band_bottom_percent": {"C 2p": 41, "Cl 3p": 21, "O 2p": 21, "H 1s": 2, "the rest": 15}, "shares_of_the_highest_filled_state_percent": {"O 2p": 75, "Cl 3p": 12, "C 2p": 7, "H 1s": 2, "N 2p": 1, "the rest": 3}, "shares_of_the_lowest_empty_state_percent": {"C 2p": 40, "Cl 3p": 21, "O 2p": 19, "H 1s": 3, "the rest": 17}}, "structure": {"cell": {"a": 8.519, "b": 6.073, "c": 9.594, "beta": 96.62}, "sites": [["C", "2a", 0.0879, 0, 0.3563], ["C", "2a", 0.193, 0.3649, 0.2833], ["C", "2a", 0.2273, 0.1599, 0.3742], ["C", "2a", 0.3002, 0.6917, 0.9305], ["C", "2a", 0.331, 0.8536, 0.8129], ["C", "2a", 0.3778, 0.0474, 0.3378], ["H", "2a", 0.0524, 0.9764, 0.244], ["H", "2a", 0.0788, 0.4351, 0.3011], ["H", "2a", 0.1057, 0.6786, 0.634], ["H", "2a", 0.1242, 0.8404, 0.4014], ["H", "2a", 0.1695, 0.3414, 0.5474], ["H", "2a", 0.1858, 0.3162, 0.1729], ["H", "2a", 0.2537, 0.0935, 0.5914], ["H", "2a", 0.3651, 0.3038, 0.544], ["H", "2a", 0.3557, 0.9789, 0.2316], ["H", "2a", 0.4017, 0.5, 0.2636], ["H", "2a", 0.3726, 0.7468, 0.4096], ["H", "2a", 0.3955, 0.694, 1.016], ["H", "2a", 0.4721, 0.1692, 0.3395], ["O", "2a", 0.0409, 0.5723, 0.5739], ["O", "2a", 0.2294, 0.8694, 0.7076], ["O", "2a", 0.3091, 0.5299, 0.3141], ["O", "2a", 0.4306, 0.8829, 0.4373], ["O", "2a", 0.4578, 0.9569, 0.8356], ["N", "2a", 0.255, 0.2292, 0.5248], ["Cl", "2a", 0.122, 0.765, 0.9997], ["Cl", "2a", 0.2915, 0.4156, 0.8651]], "relaxed_in": "r²SCAN+rVV10", "starting_structure": "a measured one from the Crystallography Open Database"}, "ground_state": {"method": "r²SCAN+rVV10", "program": "our DFT code", "energy_above_hull_meV_per_atom": 214, "magnetic_order": "none"}, "notes_on_the_results": {"notes": ["What a shell has below the lowest energy that is counted, as in the 2s bands of N, O and F, is left out, so its count can be short. That limit may run through a band here, so the marks and centres of H 1s may depend on it.", "The remaining notes are on the crystal's structure and ground state.", "Its volume ends 5% smaller than in the measured structure from which it began. The calculation leaves out thermal and zero-point expansion."]}, "run_times": {"this_property": ["Our DFT code, r²SCAN+rVV10 single point with density of states (54 atoms, 36 k-points, 378-point k-mesh for the density of states): 2.0 min on 16 vCPUs (Intel Xeon)."]}}